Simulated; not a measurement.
{"formula": "CsBeScSe3", "space_group": "Cmcm", "property": "relaxed structure and formation energy", "method": {"name": "r²SCAN+rVV10", "program": "dft"}, "notes": ["A learned potential took the relaxation's first steps, and DFT finished it. No distortion of lower symmetry was looked for, except any that an order of spins or orbitals brings, so the crystal may be unstable against one.", "The hull is built from a list of measured and predicted phases of these elements, in the same method. Most of those were relaxed by a learned potential and then loosely by DFT, which in a few left the potential's cell as it was.", "In our tests the cohesive energies of 22 transition metals missed by 0.4 eV per atom on average, and a compound carries its elements' errors in proportion.", "A label such as Se1 counts that element's sites, in the structure's order.", "The formation energy is relative to bcc Cs, hcp Be, hcp Sc (ferromagnetic in r²SCAN+rVV10, unlike the real metal; the moments lower that metal by about 40 meV per Sc atom) and trigonal Se.", "Our list of phases has no other structure of this formula, so none was compared.", "The gap in r²SCAN+rVV10 is typically 20 to 30% too narrow, by our tests."], "values": {"formation_energy_eV_per_atom": -1.588, "energy_above_hull_meV_per_atom": 0, "cohesive_energy_eV_per_atom": 4.42, "band_gap_eV": 1.95, "gap_is_direct": false, "least_direct_gap_eV": 2.01, "density_g_per_cm3": 4.48, "volume_Å3_per_atom": 26.2, "magnetic_order": "none", "dimensions_of_bonding": 3, "is_polar": false, "nearest_neighbours_Å": {"Be–Se": 2.23, "Sc–Se": 2.68, "Cs–Se": 3.58}, "neighbours": {"Cs": "8 Se (2 at 3.58, 4 at 3.60 and 2 at 3.81 Å)", "Be": "4 Se (2 at 2.23 and 2 at 2.37 Å) [BeSe₄ tetrahedron, angles 107 to 118°]", "Sc": "6 Se (2 at 2.68 and 4 at 2.70 Å) [ScSe₆ octahedron, angles 87 to 93°]", "Se1": "2 Be at 2.37 Å (109° apart), 2 Sc at 2.68 Å and 2 Cs at 3.58 Å", "Se2": "1 Be at 2.23 Å, 2 Sc at 2.70 Å and 3 Cs (2 at 3.60 and 1 at 3.81 Å)"}, "shortest_distances_of_other_pairs_Å": {"Be–Sc": 3.28, "Cs–Cs": 3.86, "Be–Be": 3.86, "Sc–Sc": 3.86}, "lowest_mixture_of_other_formulas": [{"formula": "CsScSe2", "space_group": "P6_3/mmc", "share_of_atoms": 0.667, "formation_energy_eV_per_atom": -1.867, "structure_is_from": "Alexandria"}, {"formula": "BeSe", "space_group": "F-43m", "share_of_atoms": 0.333, "formation_energy_eV_per_atom": -0.943, "structure_is_from": "the Materials Project"}], "energy_above_that_mixture_meV_per_atom": -28}, "structure": {"cell": {"a": 3.864, "b": 15.814, "c": 10.293}, "sites": [["Cs", "4c", 0, 0.2616, 0.25], ["Be", "4c", 0, 0.5387, 0.25], ["Sc", "4a", 0, 0, 0], ["Se", "4c", 0, 0.9521, 0.25], ["Se", "8f", 0, 0.3885, 0.565]], "relaxed_in": "r²SCAN+rVV10", "before_relaxation": {"source": "a calculated one, made by putting other elements into a structure from the Materials Project or the Crystallography Open Database and relaxing it with the learned potential PET-OMat", "space_group": "Cmcm", "cell": {"a": 3.905, "b": 16.158, "c": 10.401}, "sites": [["Cs", "4c", 0, 0.26, 0.25], ["Be", "4c", 0, 0.5351, 0.25], ["Sc", "4a", 0, 0, 0], ["Se", "4c", 0, 0.9511, 0.25], ["Se", "8f", 0, 0.3913, 0.5674]]}}, "notes_on_the_results": {"notes": ["Through its 4 Se, Be shares edges with 4 Sc, and corners with 2 Be (Be–Se–Be 109°). Through its 6 Se, Sc shares edges with 4 Be and 2 Sc, and corners with 2 Sc (Sc–Se–Sc 147°). That count leaves out Cs.", "The relaxed crystal is itself among the listed phases, one from OQMD.", "No moments survive from a start with parallel spins.", "The band gap is indirect, from Γ to the zone-boundary point k = (0, 1, 0). The least direct gap lies at the zone-boundary point k = (0, 1, 0). Here k is in the reciprocal axes of the conventional cell."], "on_the_method": {"known_error": "On compounds with a large volume per atom in our tests, it missed measured formation enthalpies by 0.06 eV per atom and volumes by 1.7% on average. Its competing phases and elements may have used any of our builds. Put on one zero, their energies agreed within 0.13 meV per atom in nine of ten, but about one magnetic run in fifty ended in another state."}}, "run_times": {"relaxation_and_ground_state": ["The learned potential PET-MAD, first guess at the structure, which DFT may not use (12 atoms): 11 s on 4 vCPUs (AMD EPYC).", "r²SCAN+rVV10 single point, 2 runs (12 atoms): 14 s (120 k-points) and 21 s (48 k-points, spin-polarised) on 4 vCPUs (Intel Xeon).", "r²SCAN+rVV10 relaxation (12 atoms, 48 k-points, 5 steps): 8 s on 16 vCPUs (AMD EPYC).", "r²SCAN+rVV10 single point with band energies (12 atoms, 48 k-points, bands at 66 k-points): 7 s on 16 vCPUs (AMD EPYC).", "r²SCAN+rVV10 single point with band energies, 2 runs (12 atoms, 48 k-points): 21 s (bands at 13 k-points) and 25 s (bands at 25 k-points) on 4 vCPUs (Intel Xeon).", "Together these used 10 vCPU-minutes."]}}